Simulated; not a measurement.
{"formula": "Fr2NaTiF6", "space_group": "C2/m", "property": "relaxed structure and formation energy", "method": {"name": "r²SCAN+U (U = 1.4 eV on Ti)", "program": "dft", "known_error": "On oxides and halides with a U in our tests, it missed measured formation enthalpies by 0.03 eV per atom and volumes by 1% on average."}, "notes": ["A learned potential took the relaxation's first steps, and DFT finished it. No distortion of lower symmetry was looked for, except any that an order of spins or orbitals brings, so the crystal may be unstable against one.", "The values with spin–orbit coupling rest on a further run, with no atom moved and the spins started along c. All the others leave it out.", "The hull is built from a list of measured and predicted phases of these elements, in the same method. Most of those were relaxed by a learned potential and then loosely by DFT, which in a few left the potential's cell as it was.", "The energies of the metals with a U, and of O₂, F₂ and Cl₂, each have a shift that is fitted to measured formation enthalpies.", "In our tests on fluorides of Cr and Co, the method favoured the metal's higher valence by about 0.2 eV per metal atom, which bears on the energy above the hull.", "A label such as Fr1 counts that element's sites, in the structure's order.", "The formation energy is relative to bcc Fr (a calculated form, as the solid has never been made), bcc Na, Ti's fitted energy and F₂'s fitted energy.", "Nearly all the compounds of Fr from which the hull is built are copies of like elements' compounds, so a missing competing phase is likelier than usual.", "Francium has no stable isotope, so this crystal is radioactive.", "In our tests on five chlorides and bromides, the gap in r²SCAN with a U was up to 1.5 eV too narrow. We have tested no fluoride, whose gap may be several eV too narrow.", "r²SCAN+U can choose the wrong magnetic order, or give one to a crystal that really has none.", "A U can give moments to a compound with one d electron that really has none, as it does the metal SrVO₃, and VO₂, whose ions really pair.", "With a U, an order of the d orbitals can distort a crystal far more than it really does."], "caution": "Some of these results are doubtful; see the notes after them.", "structure": {"cell": {"a": 11.121, "b": 6.385, "c": 10.922, "beta": 109.49}, "sites": [["Fr", "4i", 0.1274, 0, 0.3817], ["Fr", "4i", 0.281, 0, 0.8464], ["Na", "4i", 0.4031, 0, 0.2065], ["Ti", "2a", 0, 0, 0], ["Ti", "2d", 0, 0.5, 0.5], ["F", "4i", 0.1873, 0, 0.1084], ["F", "4i", 0.3972, 0, 0.6203], ["F", "8j", 0.0376, 0.2259, 0.8935], ["F", "8j", 0.1104, 0.2916, 0.6183]], "relaxed_in": "r²SCAN+U (U = 1.4 eV on Ti)", "before_relaxation": {"source": "a guess, made by putting other elements into another crystal's structure, with its cell estimated from like compounds, by learned potentials and a fit to DFT's volumes", "space_group": "R-3m", "cell": {"a": 6.351, "c": 31.061}, "sites": [["Fr", "6c", 0, 0, 0.1277], ["Fr", "6c", 0, 0, 0.2829], ["Na", "6c", 0, 0, 0.4037], ["Ti", "3a", 0, 0, 0], ["Ti", "3b", 0, 0, 0.5], ["F", "18h", 0.1445, 0.8555, 0.4609], ["F", "18h", 0.1499, 0.8501, 0.0368]]}}, "values": {"formation_energy_eV_per_atom": -3.325, "energy_above_hull_meV_per_atom": 0, "band_gap_eV": 1.94, "gap_is_direct": true, "least_direct_gap_eV": 1.94, "density_g_per_cm3": 5.73, "volume_Å3_per_atom": 18.28, "magnetic_order": "ferromagnetic", "kind_of_order_is_decided_in_this_method": false, "net_moment_μB_per_formula_unit": 1.0, "formation_energy_with_spin_orbit_eV_per_atom": -3.324, "band_gap_with_spin_orbit_eV": 1.93, "dimensions_of_bonding": 3, "is_polar": false, "nearest_neighbours_Å": {"Ti–F": 1.97, "Na–F": 2.27, "Fr–F": 3.15}, "neighbours": {"Fr1 and Fr2": "12 F at 3.15 to 3.37 Å", "Na": "6 F at 2.27 to 2.39 Å [NaF₆ octahedron, angles 68 to 102°]", "Ti1 and Ti2": "6 F at 1.97 to 2.02 Å [TiF₆ octahedron, angles 85 to 95°]", "F1, F2, F3 and F4": "1 Ti at 1.97 to 2.02 Å, 1 Na at 2.27 to 2.39 Å and 4 Fr at 3.15 to 3.37 Å"}, "shortest_distances_of_other_pairs_Å": {"Na–Ti": 3.02, "Fr–Na": 3.71, "Fr–Ti": 3.88}, "lowest_mixture_of_other_formulas": [{"formula": "Fr2TiF5", "space_group": "Pmmm", "share_of_atoms": 0.8, "formation_energy_eV_per_atom": -3.377, "structure_is_by_analogy": true}, {"formula": "NaF", "space_group": "Fm-3m", "share_of_atoms": 0.2, "formation_energy_eV_per_atom": -2.962, "structure_is_from": "the Materials Project"}], "energy_above_that_mixture_meV_per_atom": -31}, "notes_on_the_results": {"notes": ["The lowest orders that were compared lie within 1 meV per magnetic atom of each other, so in this method the crystal would order only below about 10 K, if at all, unless other pairs of spins couple more strongly.", "The crystal's structure is within 0.1 Å of space group R-3m.", "The crystal's relaxation began in space group R-3m with 20 atoms in the primitive cell, and didn't keep that symmetry.", "Through its 6 F, Na shares a face with 1 Ti, and corners with 3 Ti. Through its 6 F, Ti1 shares corners with 6 Na. Through its 6 F, Ti2 shares faces with 2 Na. That count leaves out Fr.", "Another structure of this formula, one built by analogy with a form of Cs₂NaTiF₆, in space group C2/m, lies 2 meV per atom above the crystal, which counts as a tie, and has nearly the same volume.", "The magnetic order is undecided, since the lowest states are too close to rank with confidence.", "Occupations of the d shells' natural orbitals, out of 1 for each spin, with U = 1.4 eV on Ti: Ti1, majority 0.99, 0.19, 0.17, 0.10 × 2 and minority 0.17, 0.16, 0.09 × 2, 0.07; Ti2, majority 0.99, 0.19, 0.18, 0.10 × 2 and minority 0.18, 0.17, 0.10, 0.09, 0.07.", "The electrons with a U may settle in several states, and this is the lowest that a search found in this cell. The orbitals with a U have less symmetry than the starting structure, and the atoms were free to follow.", "The band gap is direct, at the zone-boundary point k = (1, 0, 0). Both edges of the gap belong to the majority spin. The valence bands are as high at the zone-boundary point k = (1, 0, −0.5), to within 0.01 eV. Here k is in the reciprocal axes of the conventional cell."]}, "run_times": {"relaxation_and_ground_state": ["The learned potential PET-MAD, first guess at the structure, which DFT may not use (20 atoms): 16 s on 4 vCPUs (Intel Xeon).", "r²SCAN+U single point, 15 runs (20 atoms): from 48 s (15 k-points, spin-polarised, light settings) to 14 min (30 k-points, spin-polarised) on 4 vCPUs (Intel Xeon), summing to 39 min.", "r²SCAN+U single point, 10 runs (spin-polarised): from 17 s (20 atoms, 36 k-points, light settings) to 2.2 min (40 atoms, 48 k-points) on 16 vCPUs, summing to 8.3 min.", "r²SCAN+U search for the lowest filling of the orbitals, 3 runs (20 atoms, spin-polarised, light settings): from 46 s (9 k-points) to 15 min (16 k-points) on 4 vCPUs (Intel Xeon), summing to 20 min.", "r²SCAN+U relaxation, 5 runs (20 atoms, spin-polarised): from 76 s (96 k-points, 2 steps) to 3.0 min (30 k-points, 10 steps) on 16 vCPUs (Intel Xeon), summing to 11 min.", "r²SCAN+U single point with band energies, 3 runs (20 atoms, spin-polarised): from 23 s (18 k-points, bands at 13 k-points) to 71 s (96 k-points, bands at 63 k-points) on 16 vCPUs, summing to 2.2 min.", "r²SCAN+U+SOC single point with band energies (20 atoms, 18 k-points, bands at 13 k-points): 2.7 min on 16 vCPUs (Intel Xeon).", "Together these used 10 vCPU-hours."]}}